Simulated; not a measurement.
{"formula": "La2IrSi", "space_group": "P2_1/m", "property": "Bader charges", "method": {"name": "r²SCAN, with Bader's analysis of the density", "program": "our DFT code", "known_error": "In our tests on over 100 crystals, our DFT code's and VASP's mean charges of an element differed by 0.01 e in the median, and by about 0.3 e at most, in perchlorates, where our DFT code's match a calculation with all the electrons."}, "notes": ["A Bader charge is not an oxidation state: in a salt it's usually smaller, and in an alloy it also counts how the atoms share the space.", "Our own script averages the atoms' charges, and gives any maximum of the density on a bond between two like atoms of a non-metal or metalloid to those atoms.", "Electrons between the atoms, as in an electride, count as an atom's unless the density has a maximum there.", "The values leave out spin–orbit coupling."], "structure": {"cell": {"a": 5.577, "b": 4.424, "c": 8.366, "beta": 99.87}, "sites": [["La", "2e", 0.2152, 0.25, 0.433], ["La", "2e", 0.7283, 0.25, 0.9171], ["Ir", "2e", 0.1669, 0.25, 0.7815], ["Si", "2e", 0.6805, 0.25, 0.2735]], "relaxed_in": "r²SCAN", "starting_structure": "a calculated one from the Alexandria database"}, "values": {"mean_charges_e": {"La": 1.32, "Ir": -1.96, "Si": -0.67}, "mean_basin_volumes_Å3": {"La": 24.1, "Ir": 30.0, "Si": 23.4}}, "ground_state": {"method": "r²SCAN", "program": "our DFT code", "energy_above_hull_meV_per_atom": 61, "magnetic_order": "none"}, "run_times": {"this_property": ["Our DFT code, r²SCAN single point with Bader charges (8 atoms, 432 k-points): 12 s on 16 vCPUs (AMD EPYC)."]}}